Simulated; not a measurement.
{"formula": "Li2Mg2(SO4)3", "space_group": "Pbcn", "property": "point defect", "of": {"defect": "Li vacancy"}, "method": {"name": "r²SCAN supercell at one k-point, searched from several starting structures in PBEsol, corrected for its size, and set against HSE06's band edges", "program": "VASP 6.6.1, with our DFT code for the band edges and the permittivity, and pydefect 0.10.1 for the correction", "known_error": "This sort of defect wasn't checked systematically, but donors' levels deeper than 0.1 eV were 0.4 eV from measured ones on average, and anion vacancies' 0.6 eV, and localised holes were up to 0.8 eV too deep; formation energies were 0.5 eV off for Schottky and Frenkel pairs, nearly all in halides, and a like calculation of neutral oxygen vacancies was 0.8 eV off."}, "notes": ["Charges from +1 to −1 were calculated, in a supercell of 76 atoms whose images lie 8.6 Å apart. There, at one mean-value k-point, away from Γ, VASP relaxed seven defect structures with PBEsol, and then, with r²SCAN, the best at each charge that the defect held. A relaxation stops, often at its first step in the second functional, once it is predicted to gain under 4 meV more in the first or 8 meV in the second, and that gain is counted. One that runs out of steps may have up to 50 meV left. The size correction (after Kumagai and Oba) uses a static permittivity of 5.2 to 5.5 by axis.", "The remaining notes are on the crystal's structure and ground state.", "The gap in r²SCAN is typically 20 to 30% too narrow, by our tests."], "caution": "Some of these results are doubtful; see the notes after them.", "values": {"host_band_gap_eV": 7.77, "stable_charges": [0, -1], "further_charges_may_be_stable": true, "transition_levels": [{"charges": "0/-1", "above_valence_band_eV": 2.05, "below_conduction_band_eV": 5.72, "kind": "hole localised at the defect"}], "formation_energy_with_fermi_level_at_valence_band_top_eV": {"0": 0.84, "-1": 2.89}, "formation_energy_with_fermi_level_in_mid_gap_eV": -1.0, "growth_for_these_energies": {"favours_the_defect": "most", "chemical_potentials_from_elements_at_0_K_eV": {"Li": -4.05}, "in_equilibrium_with": ["O₂ gas at 1000 K and 1 bar", "solid MgSO₄ from the Materials Project", "solid MgS₂O₇ from the Materials Project"]}, "opposite_growth": {"chemical_potentials_from_elements_at_0_K_eV": {"Li": -2.59}, "in_equilibrium_with": ["elemental S", "solid Li₂SO₄ from the Materials Project", "solid MgO from the Materials Project"], "adds_to_formation_energy_eV": 1.46}, "unpaired_electrons": {"0": 1, "-1": 0}, "capture_of_a_carrier": {"charge_before": 0, "captures": "electron", "zero_phonon_line_eV": 5.72, "relaxation_energy_eV": 1.46, "mean_phonon_energy_meV": 91, "huang_rhys_factor": 16.1, "classical_barrier_to_nonradiative_capture_eV": 3.11, "emission_peak_if_radiative_eV": 4.26, "emission_width_at_300_K_eV": 0.88}}, "structure": {"cell": {"a": 12.143, "b": 8.56, "c": 8.707}, "sites": [["Li", "8d", 0.1808, 0.2146, 0.2233], ["Mg", "8d", 0.1106, 0.2542, 0.5417], ["S", "4c", 0, 0.4528, 0.25], ["S", "8d", 0.1484, 0.1049, 0.8953], ["O", "8d", 0.0353, 0.1483, 0.9305], ["O", "8d", 0.0629, 0.4535, 0.6412], ["O", "8d", 0.0786, 0.3491, 0.332], ["O", "8d", 0.16, 0.0672, 0.3925], ["O", "8d", 0.1819, 0.1671, 0.7432], ["O", "8d", 0.2226, 0.1697, 0.015]], "relaxed_in": "r²SCAN", "starting_structure": "a measured one from the Crystallography Open Database"}, "ground_state": {"method": "r²SCAN", "program": "our DFT code", "energy_above_hull_meV_per_atom": 0, "magnetic_order": "none"}, "notes_on_the_results": {"notes": ["Aligned by the mean electrostatic potential, HSE06's valence-band top lies 0.87 eV below r²SCAN's, and its conduction-band bottom 0.40 eV above r²SCAN's, whose gap is 6.50 eV with the supercell's settings. Unless it is said below, a deep level stays put while those edges move, so its depth changes by that edge's shift.", "At the level (0/−1) the hole is localised on a pair of O that were 2.38 Å apart. Its energy is taken from the orbital that it empties, in the distorted cell with that orbital filled, since r²SCAN would spread it out, and moves with the valence-band top from r²SCAN to HSE06. It isn't known whether the defect can turn positive, since no starting structure put a second hole into the first one's distortion.", "At a charge of −1, its 4 nearest O (at first 1.92 to 1.96 Å away) move about 0.1 Å outwards. At a charge of 0 the defect has the localised hole. It is shared by two O, which close from 2.38 to 2.22 Å and hold 61% and 27% of its orbital.", "At a charge of 0 the defect can capture an electron from the conduction-band bottom, which frees 5.72 eV. The atoms then move, by 1.9 amu^½ Å in mass-weighted distance, and give 1.46 eV to phonons, so the emission peaks at 4.26 eV. Of that relaxation, 0.44 eV is the correction for the cell's size, mostly for the ions' polarisation beyond it. The motion and its forces are only those within the cell. By the forces that set off that motion, the phonons' mean energy is 91 meV, and so the Huang–Rhys factor is 16. That makes the band 0.86 eV wide at half its height in the cold, and 0.88 eV at 300 K. The two states' parabolas cross 3.1 eV up, which is the classical barrier to capture without light. Any error in HSE06's gap passes into these energies. Stiff modes rule the phonons' mean energy, so the Huang–Rhys factor is a lower bound. The electron is taken from its band's edge, though by this method it first traps itself in this crystal, by 1.67 eV, which would lower the zero-phonon line by as much. In our tests in GaN, this method's emission peaks were 0.15 to 0.9 eV too low.", "With the Fermi level at the conduction-band bottom, Mg on Li's site and a distant vacancy of Mg together cost 1.6 eV less, so there this vacancy may turn into such a pair. By this method a hole also traps itself in the perfect crystal, by 1.05 eV, so no more than the rest of its depth binds it to the defect.", "O₂ is taken as no richer than at 1000 K and 1 bar, and all else is at 0 K. With the Fermi level less than 4.88 eV below the conduction-band bottom its energy is below zero, so it would form until it had pushed the Fermi level back.", "HSE06 often makes so wide a gap too narrow, by a few tenths of an eV or, in the widest, by over 2 eV, so levels may lie further from one edge or both than is given, and one just inside the true gap may be missed. The edges' error also passes into the formation energies of charged states, and of those with a shallow or localised carrier."]}, "run_times": {"this_property": ["Our DFT code, r²SCAN single point (76 atoms, 18 k-points): 9 s on 16 vCPUs (AMD EPYC).", "Our DFT code, HSE06 single point (76 atoms, 8 k-points): 5.8 min on 32 vCPUs (Intel Xeon).", "Our DFT code, r²SCAN single point with band energies (76 atoms, 24 k-points, bands at 4 k-points): 12 s on 16 vCPUs (AMD EPYC).", "Our DFT code, r²SCAN DFPT Γ-point phonons, permittivity and Born charges with their ground state (76 atoms, 18 k-points, further k-points of its own for the field's response): 9.7 min on 16 vCPUs (Intel Xeon).", "pydefect, finite-size charge corrections, 15 runs: 2 to 3 s each on 4 vCPUs (AMD EPYC), summing to 40 s.", "Its runs, timed or not, include those on the perfect crystal, and any on an element, but not those behind its hull of competing phases."]}}